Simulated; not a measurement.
{"property": "capture of carriers at a defect's level", "host": "β-Ga₂O₃", "formula": "Ga2O3", "space_group": "C2/m", "defect": "C on a site of O next to an interstitial H", "symbol": "C_O–H_i", "level": "(+3/+2)", "lies_on": "site 1 of O's 3 kinds (3 Ga at a mean 1.91 Å in the crystal)", "method": "Every value is calculated by DFT, and not measured, in our plane-wave PAW DFT code. Each is under its method's name: the screened hybrid HSE06; DD-r²SCAN, which is r²SCAN with a share of 1/ε∞ = 0.265 of unscreened exact exchange; the middle-range hybrid HISS; or plain r²SCAN, whose gap is too narrow. The cell has 170 sites, on r²SCAN's lattice, with one mean-value k-point and smooth cutoffs centred on 510 eV (HSE06 and HISS) and 540 eV (DD-r²SCAN and r²SCAN). Each charge's start came from a search of many sites, shapes and spins in r²SCAN and HSE06, on an earlier build. HSE06 relaxed those starts. To find two states that a downhill path joins, one charge's structure is then given the other charge and relaxed. Each method relaxed both states at those spins, and followed each along the line through the minima, with closed shells kept unpolarised. Lower electronic states were searched for at both minima's structures, and not at the other points. The points take a looser SCF tolerance than the default, which moved a test's energy by under 0.2 meV. Where the carrier leaves its orbital on the defect, the difference of the two curves is extended as a straight line. Levels have Kumagai and Oba's correction (Phys. Rev. B 89, 195205), and count from that method's own band edges. The ions beyond the cell are added, as a second vibration that a point charge displaces, to the relaxation energies, Huang–Rhys factors, light, barriers and cross-sections. Cross-sections follow Alkauskas, Yan and Van de Walle (Phys. Rev. B 90, 075202), on each method's anharmonic curves. All take HSE06's electron–phonon coupling with the bands within 26 meV of the edge, uncorrected for the cell's charge, and a point charge's Sommerfeld factor at HSE06's harmonic mean mass. That analysis is by our own code. There is no spin–orbit coupling, dispersion term, vibrational entropy or narrowing of the gap by vibrations.", "lab_check": {"result": "This kind missed most of the marks that were set before it was compared with measurements. Only its levels passed. The figures are HSE06's, mostly for Si, Ge and GaN, and no gate oxide or silicon nitride was checked.", "levels": "Passed in HSE06 and DD-r²SCAN, and missed in the other two. 55 of 57 were found, and missed by 0.13 eV on average (10% of the gap), and by up to 0.67. DD-r²SCAN's missed by 0.13, HISS's by 0.18 and r²SCAN's by 0.28. Differences within a host missed by 0.14 eV, which is 90% of their mean size, though those over 0.2 eV had the right sign in 93% of pairs. The only three in oxides (Ga₂O₃ and ZnO) were all about 0.4 eV too shallow (34 to 71% of their depth). HSE06's gaps of GaN and AlN are 8% too narrow, and the other hybrids' 5 to 16% too wide. Oxides' gaps may be further off.", "relaxation_energies": "Missed. 20 were too large by 0.17 eV on average (53% of the measured mean), as an offset and not a factor, and the other hybrids' were larger still. In GaN about 0.07 eV of that comes from how the measured ones are defined. Changes within a host were good to 28%, and those over 0.1 eV had the right sign in 96% of pairs. Ten phonon energies were 37% too low, largely as they leave out the ions beyond the cell.", "light": "Missed. All 16 energies were too low, by 0.45 eV on average (17%; DD-r²SCAN's missed by 12% and HISS's by 11%) and by up to 1.3 in ZnO, though changes over 0.2 eV within a host all had the right sign. Ten widths in GaN were within 11% on average, but their order was unreliable.", "cross_sections": "Missed badly. 30 of 44 got a value. The 16 that release under three times their relaxation energy were off by a median factor of 10, and by up to 10⁵. The other 14 were off by a median factor of about 6,000, and by up to 10¹⁰ or more, nearly all too low, as were all 7 at attractive centres.", "barriers": "Missed. The cross-sections' own had a value for only 11, which missed by 0.02 eV on average, or as much as their size. Of the 16 classical barriers on the curves, 8 were under 0.1 eV, and the rest were 0.12 to 2.3 eV. So a high barrier or a small cross-section here doesn't show that the real capture is slow."}, "known_error": "A random sample, of 69 levels of 25 defects, was repeated in HSE06 in a cell about twice as large, at one k-point. In gaps over 2 eV the levels moved by 0.3% of the gap on average, the relaxation energies by 1.5% of their mean and the barriers by 5% of theirs. In narrower gaps those were 1.3%, 7% and 27%, the last mostly in a few cases. Cross-sections typically moved under twofold, but at worst by over 10⁵ (in Ge). By the later, fuller set of those repeats, about one in nine distances between the minima, and one in seven Huang–Rhys factors, moved by 10% or more. Searching 26 crossings in all coordinates changed their barriers by about 20% of their mean, and lowered 5 by over 0.1 eV. In a small cell, VASP's HSE06 repeated 172 sums of the two relaxation energies to 0.3% of their mean in the wider gaps, and to 0.5% in the narrower. In one more it ended in another electronic state, and was 55% higher. A barrier that rests on an extended curve is rough. Searching 61 defects again, with three times the random moves, found a lower state at 7 of their 183 stable charges (4%).", "definitions": "Q is the mass-weighted distance along the straight line from the higher charge's minimum (x = 0) to the lower's (x = 1). A charge's relaxation energy is its energy at the other's structure above its own minimum. Its phonon energy is from the cell's curvature along Q about that minimum, and its Huang–Rhys factor counts the phonons in its relaxation. A barrier on the curves is the least classical energy at which the two states meet, with the carrier at its band's edge. Tunnelling or a crossing off the line can make a real activation energy far lower, and a repulsive centre's field adds to it. Marcus's is (released − λ)²/4λ, for the mean relaxation energy λ, where the two are within twofold. A capture is inverted if it releases more than the final charge's relaxation energy. Light's energies are vertical ones, between the level and that band's edge. They're given where they lie in the gap and both charges keep the carrier on the defect, and don't show that it glows. A width is at half height, for a Gaussian. It takes one vibration along the line for all those in the cell, and so is narrower than they would give wherever soft and stiff ones both take part. A cross-section is for direct capture by many phonons alone, into one final structure, and is the coefficient over √(3kT/m), with the density-of-states mass. It leaves out capture through excited or hydrogen-like states, other vibrations, Auger capture and light, so a real one can be far larger. The carrier is taken to be in its band, though many oxides trap holes by themselves. A host's atom between the sites, with an empty site beside it, has sometimes just swung aside by about 1 Å, with its bonds whole. A small v is a vacancy.", "notes_with_values_in_HSE06_unless_they_name_another_method": ["In this host HSE06 traps a hole with no defect, about 0.24 eV from its band's edge. So a defect binds one only by as much as its level is deeper than that.", "Some of these results are doubtful; see the notes after them."], "band_gap_eV": {"HSE06": 4.21, "DD-r²SCAN": 5.54, "HISS": 5.39, "r²SCAN": 3.02}, "level_above_valence_band_eV": {"HSE06": 1.96, "DD-r²SCAN": 2.54, "HISS": 2.57, "r²SCAN": 1.65}, "distance_between_the_minima_u½Å": {"HSE06": 3.53, "DD-r²SCAN": 3.51, "HISS": 3.55, "r²SCAN": 5.17}, "longest_move_of_an_atom_Å": {"HSE06": 0.25, "DD-r²SCAN": 0.31, "HISS": 0.33, "r²SCAN": 0.66}, "part_of_each_relaxation_energy_from_ions_beyond_the_cell_eV": 0.3, "states": [{"charge": 3, "net_spin_μB": 0, "structure_in_HSE06": "One C lies between the sites, with 1 H at 1.10 Å, 1 O at 1.26 Å and 1 Ga at 2.02 Å. One H lies between the sites, with 1 C at 1.10 Å and 3 O at 1.97 to 2.19 Å. A 3-fold site of O is empty, 1.23 Å from the C and 1.01 Å from the H. Those two atoms are 1.10 Å apart. Of the host's other atoms, these have drawn apart: Ga–O from 1.94 to 2.80 Å.", "relaxation_energy_eV": {"HSE06": 1.65, "DD-r²SCAN": 1.72, "HISS": 1.77, "r²SCAN": 2.08}, "phonon_energy_meV": {"HSE06": 31, "DD-r²SCAN": 33, "HISS": 33, "r²SCAN": 80}, "Huang_Rhys_factor": {"HSE06": 47.0, "DD-r²SCAN": 47.0, "HISS": 48.0, "r²SCAN": 26.0}}, {"charge": 2, "net_spin_μB": 1, "structure_in_HSE06": "One C lies between the sites, with 1 H at 1.09 Å, 1 O at 1.37 Å and 1 Ga at 1.96 Å. One H lies between the sites, with 1 C at 1.09 Å, 3 O at 2.04 to 2.35 Å and 3 Ga at 2.32 to 2.43 Å. A 3-fold site of O is empty, 1.03 Å from the C and 1.04 Å from the H. Those two atoms are 1.09 Å apart. Of the host's other atoms, these have drawn apart: Ga–O from 1.94 to 2.82 Å.", "relaxation_is_a_rough_one_from_an_extended_curve_in": "r²SCAN", "relaxation_energy_eV": {"HSE06": 1.56, "DD-r²SCAN": 1.57, "HISS": 1.58, "r²SCAN": 3.2}, "phonon_energy_meV": {"HSE06": 31, "DD-r²SCAN": 31, "HISS": 31, "r²SCAN": 47}, "Huang_Rhys_factor": {"HSE06": 45.0, "DD-r²SCAN": 45.0, "HISS": 46.0, "r²SCAN": 65.0}}], "electron_capture": {"reaction": "C_O–H_i(+3) + e⁻ → C_O–H_i(+2)", "centre": "attractive", "energy_released_eV": {"HSE06": 2.25, "DD-r²SCAN": 3.0, "HISS": 2.82, "r²SCAN": 1.37}, "barrier_rests_on_an_extended_curve_in": "HSE06, DD-r²SCAN, HISS and r²SCAN", "barrier_on_the_curves_eV": {"r²SCAN": "0.4 to 0.6, by where the extension begins"}, "Marcus's_barrier_eV": {"HSE06": 0.06, "DD-r²SCAN": 0.28, "HISS": 0.2, "r²SCAN": 0.15}, "emitted_light_eV": {"HSE06": 0.69, "DD-r²SCAN": 1.43, "HISS": 1.23}, "its_width_at_0_K_eV": {"HSE06": 0.55, "DD-r²SCAN": 0.56, "HISS": 0.56}, "absorbed_light_that_frees_the_carrier_eV": {"HSE06": 3.91, "DD-r²SCAN": 4.72, "HISS": 4.59}, "doubts_on_the_cross_section": "An attractive centre often captures much faster through its hydrogen-like states.", "direct_multiphonon_cross_section_at_300_K_cm²": {"HSE06": 1.8e-15, "DD-r²SCAN": 5.7e-19, "HISS": 7.6e-18}, "its_range_among_the_hybrids_in_decades": 3.5, "in_HSE06": {"coupling_eV_per_u½Å": 0.0082, "coupling_taken_at": "C_O–H_i(+2)", "Sommerfeld_factor_at_300_K": 23.0, "coefficient_at_300_K_cm³_per_s": 4e-08, "cross_section_cm²": {"150 K": 1.7e-15, "450 K": 2e-15}, "its_activation_energy_near_300_K_eV": 0.01}}, "hole_capture": {"reaction": "C_O–H_i(+2) + h⁺ → C_O–H_i(+3)", "centre": "repulsive", "energy_released_eV": {"HSE06": 1.96, "DD-r²SCAN": 2.54, "HISS": 2.57, "r²SCAN": 1.65}, "barrier_on_the_curves_eV": {"HSE06": 0.02, "r²SCAN": 0.09}, "Marcus's_barrier_eV": {"HSE06": 0.02, "DD-r²SCAN": 0.12, "HISS": 0.12, "r²SCAN": 0.09}, "emitted_light_eV": {"HSE06": 0.3, "DD-r²SCAN": 0.83, "HISS": 0.8}, "its_width_at_0_K_eV": {"DD-r²SCAN": 0.59, "HISS": 0.6}, "absorbed_light_that_frees_the_carrier_eV": {"HSE06": 3.52, "DD-r²SCAN": 4.11, "HISS": 4.16}, "doubts_on_the_cross_section": "A point charge overstates the repulsion of so heavy or weakly screened a carrier.", "direct_multiphonon_cross_section_at_300_K_cm²": {"HSE06": 4e-23, "DD-r²SCAN": 2.5e-24, "HISS": 3.5e-24}, "its_range_among_the_hybrids_in_decades": 1.2, "in_HSE06": {"coupling_eV_per_u½Å": 0.021, "coupling_taken_at": "C_O–H_i(+3)", "Sommerfeld_factor_at_300_K": 2.8e-09, "coefficient_at_300_K_cm³_per_s": 2.4e-16, "cross_section_cm²": {"150 K": "under 1e-24", "450 K": 6.4e-22}, "its_activation_energy_near_300_K_eV": 0.19}}, "agreement_between_methods": {"the_level_lies": {"in the gap's lower half": "HSE06, DD-r²SCAN and HISS", "in the gap's upper half": "r²SCAN"}, "the_lower_barrier_on_the_curves_is": {"the hole's": "HSE06, DD-r²SCAN and HISS"}, "the_electron's_capture_is": {"inverted": "HSE06, DD-r²SCAN and HISS", "not inverted": "r²SCAN"}, "the_hole's_capture_is": {"inverted": "HSE06, DD-r²SCAN and HISS", "not inverted": "r²SCAN"}, "range_of_λ_among_the_hybrids_as_percent_of_its_mean": 4}, "atoms_in_HSE06": {"orbital_that_takes_the_carrier": "By Löwdin's projections at x = 0.5 and one k-point, which can make like atoms differ, it has 55% on C1 (mostly p), 16% on O1 (mostly p) and 6% on Ga3 (mostly p), and 1% on the half of the atoms that is furthest from the defect.", "bonds_and_near_distances_that_change_most_Å_from_+3_to_+2": ["O1–Ga5 2.445 → 2.236", "O1–C1 1.261 → 1.375", "O4–Ga7 2.031 → 1.935", "Ga4–O1 2.024 → 1.929", "Ga3–O5 1.996 → 2.076", "Ga6–O2 2.221 → 2.147"], "columns": "atom | place at x = 0, in Å from the defect's middle | move to x = 1, in Å | moments at x = 0 and 1, in μB | Bader charges likewise", "nearest_atoms": ["C1 | 0.34 -0.26 -0.55 | -0.19 -0.06 0.15 | 0.00 0.50 | 0.58 0.06", "H1 | 0.29 0.10 0.48 | 0.03 0.19 -0.01 | 0.00 0.04 | 0.03 -0.01", "O1 | 1.32 -1.03 -0.76 | -0.01 0.06 -0.02 | 0.00 0.13 | -1.26 -1.25", "Ga1 | -1.05 0.12 -1.96 | -0.04 -0.03 0.11 | 0.00 0.04 | 1.86 1.83", "O2 | 0.85 1.62 1.87 | 0.03 0.06 0.03 | 0.00 0.00 | -1.34 -1.34", "O3 | 0.84 -1.37 2.01 | 0.05 -0.01 0.00 | 0.00 0.03 | -1.33 -1.34", "Ga2 | -1.07 1.88 1.47 | 0.01 -0.01 0.00 | 0.00 0.01 | 2.00 2.01", "Ga3 | -1.12 -1.57 1.53 | 0.11 0.04 -0.18 | 0.00 0.09 | 2.00 1.97", "O4 | 1.71 1.61 -1.19 | 0.09 0.12 0.01 | 0.00 0.02 | -1.30 -1.33", "O5 | -1.19 0.15 2.55 | 0.03 0.02 -0.02 | 0.00 0.01 | -1.33 -1.33", "Ga4 | 2.34 -1.36 0.96 | -0.03 0.03 -0.13 | 0.00 0.01 | 1.97 1.98", "Ga5 | 2.22 0.31 -2.59 | -0.09 -0.03 0.15 | 0.00 0.01 | 2.03 2.04", "O6 | -0.67 -2.83 0.15 | 0.02 -0.12 -0.05 | 0.00 0.05 | -1.32 -1.32", "Ga6 | 0.76 3.25 3.38 | 0.01 -0.01 -0.01 | 0.00 0.00 | 2.05 2.05", "Ga7 | 2.10 3.24 -2.33 | 0.03 0.01 0.01 | 0.00 0.00 | 2.05 2.05"]}, "curves_in_HSE06": {"columns": "x | Q in u½Å | the cell's energy in eV above its own minimum, of C_O–H_i(+3) | of C_O–H_i(+2). Brackets mark a point that the curve leaves out, as one charge's electrons are changing their state there or before it, and a dash one that wasn't obtained.", "points": ["-1.33 | -4.69 | 2.582 | –", "-0.97 | -3.41 | 1.392 | –", "-0.63 | -2.23 | 0.600 | (2.609)", "-0.31 | -1.10 | 0.145 | (2.020)", "0.00 | 0.00 | 0.000 | 1.263", "0.25 | 0.88 | 0.091 | 0.729", "0.50 | 1.77 | 0.358 | 0.332", "0.75 | 2.65 | 0.786 | 0.085", "1.00 | 3.53 | 1.358 | 0.000", "1.32 | 4.67 | 2.271 | 0.152", "1.64 | 5.78 | 3.287 | 0.614", "1.95 | 6.88 | (4.345) | 1.415", "2.27 | 8.00 | – | 2.620"]}, "host_crystal": {"primitive_cell_Å": ["0.0000 3.0398 0.0000", "-1.3888 0.0000 5.6410", "6.1283 -1.5199 0.0022"], "supercell_matrix": [[-2, -2, -1], [-4, 1, 0], [1, -1, -2]], "nearest_image_Å": 12.6, "means_over_directions_in_r²SCAN": {"optical_permittivity": 3.78, "static_permittivity": 11.0, "mean_longitudinal_optical_phonon_meV": 80}, "masses_of_one_band_and_valley_in_HSE06": {"electron": {"density_of_states": 0.27, "harmonic_mean": 0.27}, "hole": {"density_of_states": 3.7, "harmonic_mean": 3.6}}}, "notes_on_the_results": {"notes_with_values_in_HSE06_unless_they_name_another_method": ["This C_O–H_i(+3) lies 0.80 eV above the lowest that was found at that charge, and so is metastable. The level between the two charges' lowest states is at 2.76 eV from the valence band's edge.", "In C_O–H_i(+3), C has left its site.", "In C_O–H_i(+2), C has left its site.", "C_O–H_i(+2) is never the lowest charge (a negative U), by at least 0.42 eV: +3 and +1 are equal at 2.34 eV from the valence band's edge, though their lowest states and its own aren't all on one kind of site.", "In r²SCAN an atom ended over 0.25 Å from its start, so the values are for another structure than HSE06's.", "In r²SCAN an atom moves by over 0.6 Å, so one straight vibration describes the change only roughly."]}, "run_times": ["HSE06 relaxation and search for lower electronic states in our DFT code, 4 runs (171 atoms): 23 to 32 s each on one H100.", "HSE06 in our DFT code: both charges' relaxations, the points of both curves, and the searches for lower electronic states (171 atoms): 173 s on one H100.", "HSE06 relaxation of the perfect supercell, and band edges in the primitive cell, in our DFT code (170 atoms): 19 s on one H200.", "HSE06 electron–phonon couplings with the band edges in our DFT code (171 atoms): 159 s on one H100.", "DD-r²SCAN in our DFT code: both charges' relaxations, the points of both curves, and the searches for lower electronic states (171 atoms): 311 s on one H100.", "DD-r²SCAN relaxation of the perfect supercell, and band edges in the primitive cell, in our DFT code (170 atoms): 17 s on one H200.", "HISS in our DFT code: both charges' relaxations, the points of both curves, and the searches for lower electronic states (171 atoms): 289 s on one H100.", "HISS relaxation of the perfect supercell, and band edges in the primitive cell, in our DFT code (170 atoms): 51 s on one H200.", "r²SCAN in our DFT code: both charges' relaxations, the points of both curves, and the searches for lower electronic states (171 atoms): 1,340 s on 32 vCPUs (AMD EPYC 9755).", "r²SCAN relaxation of the perfect supercell, and band edges in the primitive cell, in our DFT code (170 atoms): 20 s on 32 vCPUs (AMD EPYC)."]}